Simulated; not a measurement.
{"formula": "Na3AsO3S", "space_group": "R3c", "property": "band gap", "method": {"name": "HSE06, without phonons or spin–orbit coupling, but for the values that name the coupling", "program": "dft", "known_error": "In our tests on crystals other than halides to which it gave 4 to 6 eV, HSE06 missed 14 measured band gaps by 0.4 eV on average, nearly always too narrow, and 28 edges of absorption by as much, either way."}, "notes": ["Coordinates of k are in the reciprocal axes of the conventional cell."], "structure": {"cell": {"a": 8.596, "c": 11.868}, "sites": [["Na", "18b", 0.0091, 0.3168, 0], ["As", "6a", 0, 0, 0.2782], ["O", "18b", 0.0074, 0.1901, 0.8242], ["S", "6a", 0, 0, 0.0949]], "relaxed_in": "r²SCAN", "starting_structure": "a calculated one, made by putting other elements into a structure from the Materials Project or the Crystallography Open Database and relaxing it with the learned potential PET-OMat"}, "values": {"band_gap_eV": 4.75, "gap_type": "direct", "valence_top_at": "Γ", "conduction_bottom_at": "Γ", "least_direct_gap_eV": 4.75, "band_gap_with_spin_orbit_eV": 4.73}, "ground_state": {"method": "r²SCAN", "program": "dft", "energy_above_hull_meV_per_atom": 1, "band_gap_eV": 3.91, "magnetic_order": "none"}, "notes_on_the_results": {"notes": ["The valence bands are as high at a point near k = (0.12, 0.12, 0), to within 0.01 eV.", "The gap with spin–orbit coupling is HSE06's, less the 0.02 eV that the coupling takes from the gap in r²SCAN on this structure."]}, "run_times": {"this_property": ["HSE06 single point with band energies (16 atoms, 3×3×3 k-mesh, bands at 4 k-points): 44 s on 16 vCPUs (Intel Xeon).", "r²SCAN+SOC single point with band energies (16 atoms, 50 k-points, with a search for the band edges over many further k-points): 38 s on 16 vCPUs (Intel Xeon).", "Together these used 22 vCPU-minutes.", "Of these, the runs added for a study of the band edges with spin–orbit coupling (methods run: r²SCAN+SOC) used 10 vCPU-minutes.", "A calculation may also rest on runs that weren't added for it."]}}